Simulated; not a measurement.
{"formula": "PbTeO3", "space_group": "P4_1", "property": "point defect", "of": {"defect": "O vacancy", "site": ["O", "4a", 0.1215, 0.4773, 0.5976]}, "method": {"name": "HSE06 supercell at one k-point, with the atoms held where r²SCAN left them after a search in PBEsol, and corrected for its size", "program": "VASP 6.6.1, with our DFT code for the band gap and the permittivities, and pydefect 0.10.1 for the correction", "known_error": "Seven anion vacancies' levels were 0.5 eV from measured ones on average."}, "notes": ["Charges from +2 to −2 were calculated, in a supercell of 80 atoms whose images lie 10.7 Å apart. There, at one mean-value k-point, away from Γ, VASP relaxed twelve defect structures with PBEsol, and then, with r²SCAN, the best at each charge that the defect held. A relaxation stops, often at its first step in the second functional, once it is predicted to gain under 4 meV more in the first or 8 meV in the second, and that gain is counted. One that runs out of steps may have up to 50 meV left. The size correction (after Kumagai and Oba) uses a static permittivity of 22 to 28 by axis. Of three sites it is on the one that is lowest at a charge of +2, by 0.03 and 0.10 eV in PBEsol. Its other charges were started only there, and on another site its levels may differ.", "Only the nearest neighbours are listed, so longer bonds may be left out.", "In such a compound of Pb, HSE06's gap may be too wide as well as too narrow, and the levels' depths err with it.", "The remaining notes are on the crystal's structure and ground state.", "The gap in r²SCAN is typically 20 to 30% too narrow, by our tests.", "With spin–orbit coupling a gap in r²SCAN is usually too narrow, so it needn't be nearer the real one than the gap without."], "structure": {"cell": {"a": 5.363, "c": 11.998}, "sites": [["Pb", "4a", 0.2442, 0.2441, 0], ["Te", "4a", 0.2497, 0.2562, 0.4913], ["O", "4a", 0.018, 0.6143, 0.3387], ["O", "4a", 0.0634, 0.8801, 0.9521], ["O", "4a", 0.1215, 0.4773, 0.5976]], "relaxed_in": "r²SCAN", "starting_structure": "a calculated one from the Materials Project"}, "values": {"host_band_gap_eV": 3.82, "stable_charges": [2, 0, -2], "transition_levels": [{"charges": "+2/0", "above_valence_band_eV": 2.26, "below_conduction_band_eV": 1.56}, {"charges": "0/-2", "above_valence_band_eV": 2.97, "below_conduction_band_eV": 0.85}]}, "ground_state": {"method": "r²SCAN", "program": "our DFT code", "energy_above_hull_meV_per_atom": 0, "magnetic_order": "none"}, "notes_on_the_results": {"notes": ["VASP then ran HSE06 on five of the defect's structures and on the perfect cell, with the atoms held. Those are the states that were stable in r²SCAN or might become so, and the hybrid hasn't tested any other charge. The valence-band top is the perfect cell's highest level, moved by r²SCAN's step from its k-point to the true top, and the gap of 3.8 eV is HSE06's by our DFT code. These values leave out spin–orbit coupling, which narrows the ground state's gap by 0.19 eV.", "As the Fermi level rises through the gap, the defect's charge goes from +2 to 0, then −2. (+2/0) lies 2.26 eV above the valence-band top and 1.56 eV below the conduction-band bottom. It takes more than one electron at once (negative U), and there the charge +1 lies 0.46 eV higher. (0/−2) lies 2.97 eV above the valence-band top and 0.85 eV below the conduction-band bottom. It takes more than one electron at once (negative U), and there the charge −1 lies 0.60 eV higher.", "Counting from the valence-band top, the study from r²SCAN's energies, in the same gap, has (+2/0) at 2.17 eV; (0/−2) at 2.90 eV.", "At a charge of +2, its nearest Te (at first 1.87 Å away) moves about 0.6 Å outwards. At a charge of 0, its nearest Te (at first 1.87 Å away) moves about 0.25 Å inwards. At a charge of −2, one O atom nearby moves 1.8 Å, and then has 1 Te at 2.06 Å and 2 Pb at 2.39 to 2.46 Å."]}, "run_times": {"this_property": ["Our DFT code, r²SCAN single point (20 atoms, 36 k-points): 16 s on 4 vCPUs (Intel Xeon 6975P-C).", "Our DFT code, HSE06 single point with band energies (20 atoms, 16 k-points, bands at 3 k-points): 86 s on 16 vCPUs (Intel Xeon).", "Our DFT code, r²SCAN single point with band energies (20 atoms, 64 k-points, bands at 4 k-points): 12 s on 4 vCPUs (AMD EPYC 9R45).", "Our DFT code, r²SCAN DFPT Γ-point phonons, permittivity and Born charges with their ground state (20 atoms, 36 k-points, further k-points of its own for the field's response): 4.5 min on 4 vCPUs (Intel Xeon Platinum 8375C).", "pydefect, finite-size charge corrections, 18 runs: 2 to 4 s each on 4 vCPUs, summing to 44 s.", "Its runs, timed or not, include those on the perfect crystal, and the semilocal search for the defect's structures."]}}